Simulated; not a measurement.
{"formula": "Ba2NiPt3Sb4", "space_group": "P-4m2", "property": "plasma frequency and Fermi velocity", "method": {"name": "r²SCAN", "program": "The DFT code and BoltzTraP2 26.3.1", "known_error": "In our tests on 28 metals, its plasma frequencies missed the measured ones by 13% in the median and were mostly too high, most of all in the magnets Fe and FeSn, at 1.7 and 2.6 times the measured."}, "notes": ["BoltzTraP2 interpolated the bands from 1365 irreducible k-points. The sums over the Fermi surface are at 300 K, without spin–orbit coupling. The plasma frequency is Drude's, unscreened. All electrons are taken to have one mean free path λ, which isn't calculated. Correlations that make electrons heavier are left out."], "values": {"plasma_frequency_eV": 3.89, "rms_fermi_velocity_1e5_m_per_s": 4.92, "resistivity_times_mean_free_path_1e-16_ohm_m2": 17.4, "lowest_plasma_frequency_eV": 2.4, "highest_plasma_frequency_eV": 4.46, "resistivity_times_mean_free_path_along_best_axis_1e-16_ohm_m2": 13.2, "resistivity_times_mean_free_path_along_worst_axis_1e-16_ohm_m2": 46.2}, "structure": {"cell": {"a": 4.74, "c": 10.632}, "sites": [["Ba", "2g", 0, 0.5, 0.2428], ["Ni", "1a", 0, 0, 0], ["Pt", "1b", 0.5, 0.5, 0], ["Pt", "2g", 0, 0.5, 0.6221], ["Sb", "1c", 0.5, 0.5, 0.5], ["Sb", "1d", 0, 0, 0.5], ["Sb", "2g", 0, 0.5, 0.8809]], "relaxed_in": "r²SCAN", "starting_structure": "a calculated one from the Alexandria database"}, "ground_state": {"method": "r²SCAN", "program": "dft", "energy_above_hull_meV_per_atom": 22, "magnetic_order": "none"}, "notes_on_the_results": {"notes": ["The plasma frequency is 4.46 eV in the ab plane and 2.40 along c, with a root mean square of 3.89. On their own k-mesh, these sums have 0.57 states per eV and atom at the Fermi level.", "The resistivity times λ is 13.2 × 10⁻¹⁶ Ω m² in the ab plane and 46.2 along c, with a harmonic mean of 17.4."]}, "run_times": {"this_property": ["r²SCAN single point with band energies (10 atoms, 196 k-points, bands at 40 k-points): 34 s on 4 vCPUs (AMD EPYC).", "r²SCAN single point with band energies, 8 runs (10 atoms, 196 k-points): from 17 s (bands at 105 k-points) to 77 s (bands at 1,365 k-points) on 16 vCPUs (AMD EPYC), summing to 5.4 min.", "BoltzTraP2, band interpolation and Boltzmann transport, 5 runs (10 atoms, 5 bands): from 4 s (40 irreducible k-points) to 14 s (1,365 irreducible k-points) on 4 vCPUs (AMD EPYC), summing to 33 s.", "Together these used 91 vCPU-minutes."]}}